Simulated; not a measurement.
{"formula": "Cu4CdZnSn2S8", "space_group": "P-42m", "property": "lattice thermal conductivity", "of": {"temperature_K": 600}, "method": {"name": "the phonons' Boltzmann equation with three-phonon, four-phonon and isotope scattering, and wave-like tunnelling between branches, on forces from r²SCAN", "program": "The DFT code, phono3py 4.13 and FourPhonon 1.3, with our own scripts for the force constants", "known_error": "In our tests near 300 K, some in PBEsol, crystals that were too anharmonic for this method or had imaginary modes came out at 0.3 to 4 times the measured value."}, "notes": ["Cd and Zn are ordered here on sites with like surroundings, over which a real sample may mix them at random. The conductivity is the ordered model's. Scattering by disorder is left out, so the disordered alloy's may be several times lower, above all where it mixes unlike masses.", "An element's sites are numbered in the order in which the structure lists them.", "Wavevectors q are in the reciprocal axes of the conventional cell.", "The values leave out spin–orbit coupling.", "The remaining notes are on the crystal's structure and ground state.", "r²SCAN puts Cu's and Ag's filled d levels too high, so such a compound's gap is typically 0.6 to 1.1 eV too narrow, and can close."], "caution": "Some of these results are doubtful; see the notes after them.", "values": {"conductivity_W_per_m_K": null}, "structure": {"cell": {"a": 5.488, "c": 10.894}, "sites": [["Cu", "4m", 0, 0.5, 0.256], ["Cd", "1a", 0, 0, 0], ["Zn", "1b", 0.5, 0.5, 0.5], ["Sn", "1c", 0, 0, 0.5], ["Sn", "1d", 0.5, 0.5, 0], ["S", "4n", 0.2569, 0.2569, 0.142], ["S", "4n", 0.2558, 0.2558, 0.6303]], "relaxed_in": "r²SCAN", "starting_structure": "a calculated one from the Materials Project"}, "ground_state": {"method": "r²SCAN", "program": "dft", "energy_above_hull_meV_per_atom": 10, "magnetic_order": "none"}, "notes_on_the_results": {"notes": ["The conductivity isn't settled, since in displacements as large as thermal motion's at 600 K the cubic forces are 31.2% of the harmonic ones, and we trust force constants of the lattice at rest only up to 30%. Its phonons' widths are on average 5.3% of their frequencies. The fitted force constants give no imaginary phonon.", "The solution itself came to 2.87 W/(m K), as a mean over directions. That and the figures below may be far off, and count as no values. In our tests, crystals that were too anharmonic mostly came out at 0.4 to 0.9 times their measured conductivities, but CuI at 4 times. The force constants were fitted to the forces in 86 randomly displaced supercells, with Born charges found by perturbation theory with r²SCAN.", "By direction, the solution came to 3.06 W/(m K) in the plane of a and b, and 2.49 along c.", "The heat capacity is 1.97 MJ/(m³ K). In displacements as large as classical thermal motion's, the cubic forces are 31% of the harmonic ones. The strongest bonds set that figure, which says little of a loosely held atom. Over all the modes, most of which carry little heat, the phonons' widths are on average 5.3% of their frequencies, and would be 3.0% without four-phonon scattering. Four-phonon collisions make 33% of the scattering of those that carry the heat.", "Half of the heat is carried by phonons below 32 cm⁻¹, and nine tenths below 71, in a spectrum that reaches 355 and whose widest gap runs from 159 to 230. Half is carried by free paths of over 74 nm, in modes that hold 0.39% of the heat capacity. Half is carried by phonons that are faster than 2.3 km/s, and half by those that live longer than 26 ps. These medians follow whichever modes still carry the heat, so more scattering can raise them.", "By frequency, 18% of the heat is carried below 20 cm⁻¹, and from there, in steps of 10 cm⁻¹, the shares are 18, 26, 19, 7, 2, 2, 2 and 1%, with 5% above 100. By branch, counted from the lowest at each wavevector, the first 6 carry 33, 27, 24, 3, 2 and 0%, and the other 42 together 11%.", "These are the 8 modes with the largest shares of the heat on this mesh of 405 wavevectors, each with its number of equivalent wavevectors, its frequency, speed and lifetime, and their joint share: branch 3 at q = (1/9, 0, 0), ×4, 31 cm⁻¹, 4.4 km/s, 49 ps, 8.8%; branch 3 at q = (1/9, 0, 1/5), ×8, 44 cm⁻¹, 4.3 km/s, 20 ps, 5.6%; branch 3 at q = (0, 0, 1/5), ×2, 28 cm⁻¹, 4.5 km/s, 56 ps, 4.5%; branch 2 at q = (1/9, 0, 1/5), ×8, 27 cm⁻¹, 2.8 km/s, 38 ps, 4.4%; branch 2 at q = (1/9, 0, 0), ×4, 19 cm⁻¹, 2.8 km/s, 61 ps, 4.3%; branch 1 at q = (1/9, 0, 1/5), ×8, 18 cm⁻¹, 1.9 km/s, 80 ps, 4.2%; branch 1 at q = (1/9, 0, 0), ×4, 18 cm⁻¹, 2.6 km/s, 62 ps, 3.9%; branch 2 at q = (1/9, 1/9, 1/5), ×8, 25 cm⁻¹, 2.2 km/s, 47 ps, 3.1%. The modes nearest Γ also stand for the longer waves that the mesh misses, so their shares, and those of the lowest frequencies, depend on the mesh. The four-phonon rates are sampled at random, so the lifetime and share of a mode that is scattered mostly that way can be far off.", "It would be 50% higher without four-phonon scattering, 1% higher with one isotope of each element, and the same by relaxation times. Tunnelling between modes gives 9% of it, or 0.26 W/(m K), which is left out of the shares of the heat above. Our own correction for the longest sound waves, which phono3py's mesh samples poorly, gives 18% of the conductivity. In grains of 100 nm, whose walls scatter every phonon, it is 1.73 W/(m K), or 60% as much. Of the heat in those grains, tunnelling aside, half is carried below 44 cm⁻¹ and nine tenths below 90, and the lowest three branches carry 73%. With the bulk crystal's tunnelling, the conductivity within such a grain is 1.90 W/(m K) along a, 1.90 along b and 1.39 along c. Tunnelling isn't calculated again for the mean values without four-phonon scattering, with one isotope of each element and in grains, but is held at 0.26 W/(m K).", "By the fitted force constants, the lowest optical mode at Γ is 53 cm⁻¹, moving the atoms mostly perpendicular to c, with 35% of its kinetic energy on Cd, 30% on Cu, 18% on S (15% on S1) and 14% on Sn; and the lowest mode of the waves that double the cell, at Z, is 36 cm⁻¹, moving the atoms mostly perpendicular to c, with 28% of its kinetic energy on Cu, 23% on S (15% on S2), 22% on Sn (13% on Sn1) and 20% on Cd. Under 40 cm⁻¹ the fit can be off by tens of cm⁻¹, and can hide a weak instability.", "At 600 K its phonons are strongly damped. Heat then also shifts their frequencies, which is left out, and can change the value by a third or more.", "A separate calculation of its harmonic spectrum, by frozen waves, found no imaginary mode at its own wavevectors."]}, "run_times": {"this_property": ["Drawing of randomly displaced supercells: 2 s on 4 vCPUs (AMD EPYC).", "r²SCAN single point, 90 runs: from 19 s (48 atoms, 16 k-points) to 1.9 min (80 atoms, 16 k-points) on 16 vCPUs (AMD EPYC), summing to 69 min.", "r²SCAN DFPT permittivity and Born charges with their ground state (16 atoms, 128 k-points, further k-points of its own for the field's response): 90 s on 16 vCPUs (AMD EPYC).", "phono3py and FourPhonon, phonon Boltzmann transport with three-phonon scattering and randomly sampled four-phonon processes, after a fit of force constants to given forces (16 atoms, 405 three-phonon q-points): 2.4 min on 16 vCPUs (AMD EPYC).", "Together these used 19 vCPU-hours."]}}